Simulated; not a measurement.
{"formula": "Ba6As2N", "space_group": "P2_1/c", "property": "Bader charges", "method": {"name": "r²SCAN+rVV10, with Bader's analysis of the density", "program": "our DFT code", "known_error": "In our tests on over 100 crystals, our DFT code's and VASP's mean charges of an element differed by 0.01 e in the median, and by about 0.3 e at most, in perchlorates, where our DFT code's match a calculation with all the electrons."}, "notes": ["Sites are numbered by element in the order of the structure's list, and are given only where an element's atoms differ by 0.05 e or more.", "A Bader charge is not an oxidation state: in a salt it's usually smaller, and in an alloy it also counts how the atoms share the space.", "Our own script averages the atoms' charges, and gives any maximum of the density on a bond between two like atoms of a non-metal or metalloid to those atoms.", "Electrons between the atoms, as in an electride, count as an atom's unless the density has a maximum there.", "The remaining notes are on the crystal's structure and ground state.", "r²SCAN+rVV10 can give a metal moments that are too large, or that the real one lacks, and can choose the wrong order."], "caution": "The crystal's structure or ground state is in some doubt; see the notes after the results.", "structure": {"cell": {"a": 7.396, "b": 8.832, "c": 12.287, "beta": 124.67}, "sites": [["Ba", "4e", 0.1282, 0.035, 0.2476], ["Ba", "4e", 0.2013, 0.708, 0.056], ["Ba", "4e", 0.3663, 0.1527, 0.0542], ["As", "4e", 0.3016, 0.1134, 0.7429], ["N", "2a", 0, 0, 0]], "relaxed_in": "r²SCAN+rVV10", "starting_structure": "a calculated one from the Alexandria database"}, "values": {"mean_charges_e": {"Ba": 0.96, "As": -1.92, "N": -1.82}, "charges_of_unlike_sites_e": {"Ba1": 0.78, "Ba2": 1.0, "Ba3": 1.1}, "mean_basin_volumes_Å3": {"Ba": 36.2, "As": 45.5, "N": 19.5}, "electrons_outside_the_atoms_per_formula_unit": 0.1}, "ground_state": {"method": "r²SCAN+rVV10", "program": "our DFT code", "energy_above_hull_meV_per_atom": 19, "magnetic_order": "ferromagnetic", "kind_of_order_is_decided_in_this_method": false}, "notes_on_the_results": {"notes": ["The density has maxima away from the nuclei, whose 0.10 electrons per formula unit belong to no atom.", "The remaining notes are on the crystal's structure and ground state.", "The magnetic order is undecided, since the lowest states are too close to rank with confidence."]}, "run_times": {"this_property": ["Our DFT code, r²SCAN+rVV10 single point with Bader charges (18 atoms, 144 k-points, spin-polarised): 3.1 min on 16 vCPUs (Intel Xeon)."]}}